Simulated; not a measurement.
{"formula": "HgCl", "space_group": "I4/mmm", "property": "the gap's shift by zero-point motion and by warming, and its slope", "method": {"name": "the gap with temperature, starting from the crystal as relaxed in r²SCAN+rVV10", "program": "VASP 6.6.1; our DFT code; the learned potential PET-OMAD", "settings": {"functional": "r2SCAN"}, "run_in": "r²SCAN", "in_general": "Second-order perturbation theory (Allen, Heine and Cardona, non-adiabatic) shifts the ground state's band edges by PBEsol's or r²SCAN's harmonic phonons, corrected for long polar waves. Thermal expansion comes from a learned potential, which relaxes the crystal itself, and its effect from the ground state's method. Anharmonicity, spin–orbit coupling and excitons are omitted. PBE's zero-point shifts mostly lie within 25% of measured ones (Miglio and others, 2020), and slopes are usually too gentle. A run that names no functional takes r²SCAN where the tool allows that for the crystal, and otherwise PBEsol. In our tests on 15 crystals, r²SCAN's zero-point shifts were 40% over measured ones at the median. PBEsol's shifts are ABINIT's or Quantum ESPRESSO 7.5's, with our own pseudopotentials. r²SCAN's are VASP's, from displaced supercells. Our scripts join the sums and work out α, the expansion, supercells' force constants and, outside ABINIT, the longest waves."}, "values": {"zero-point_shift_of_the_gap_with_r²SCAN's_phonons_in_meV": null, "shift_of_the_gap_at_300_K_from_the_static_crystal's_with_r²SCAN's_phonons_in_meV": null, "change_of_the_gap_with_temperature_near_300_K_with_r²SCAN's_phonons_in_meV/K": null, "change_of_the_gap_with_temperature_near_300_K_at_a_fixed_lattice_with_r²SCAN's_phonons_in_meV/K": null, "zero-point_shift_of_the_gap_at_a_fixed_lattice_with_r²SCAN's_phonons_in_meV": null, "shift_of_the_gap_at_300_K_at_a_fixed_lattice_with_r²SCAN's_phonons_in_meV": null, "band_gap_at_300_K_with_r²SCAN's_phonons_in_eV": null, "Fröhlich_coupling_α_of_the_more_strongly_coupled_carrier_with_r²SCAN's_phonons": null}, "structure": {"cell": {"a": 4.411, "c": 11.014}, "sites": [["Hg", "4e", 0, 0, 0.1161], ["Cl", "4e", 0, 0, 0.3389]], "relaxed_in": "r²SCAN+rVV10", "starting_structure": "a measured one from the Crystallography Open Database"}, "notes_on_the_results": {"notes": ["The gap with temperature, by the non-adiabatic theory of Allen, Heine and Cardona in VASP, with r²SCAN's electrons and harmonic phonons in the ground state's own cell: no result. In r²SCAN it has an imaginary phonon, of 2i meV, away from Γ, so there are no harmonic vibrations to average over. So soft a mode depends on the functional and the meshes, and needn't mean that the crystal distorts. That phonon's wave vector is (0.5, 0.5, 0), in the reciprocal axes of the printed cell."]}, "run_times": {"this_calculation": ["Our DFT code, r²SCAN single point (4 atoms, 75 k-points): 3 s on 4 vCPUs (Intel Xeon).", "Our DFT code, r²SCAN DFPT permittivity and Born charges with their ground state (4 atoms, 75 k-points, 144-point k-mesh for the field's response in a reduced basis): 5.2 min on 4 vCPUs (Intel Xeon).", "The learned potential PET-OMAD, relaxation, and quasi-harmonic phonons in supercells (4-atom unit cell): 70 s on 4 vCPUs (AMD EPYC)."]}}